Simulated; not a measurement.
{"material": "amorphous Lu₂O₃ on GaAs", "family": "amorphous insulators on silicon, germanium and other cubic channels", "design": {"channel": "GaAs", "host": "Lu", "guest": null, "share": 0.5, "nitrogen": 0}, "what": "one periodic stack of amorphous Lu₂O₃ and GaAs(001), with two interfaces", "formula": "Ga48Lu50As40O87", "method": "A stack is periodic, with two abrupt interfaces on GaAs(001), and has no native oxide, interlayer, hydrogen or fixed charge. Both of the channel's faces end in Ga. The insulator has just enough extra anions to take the electrons of the faces' cut bonds. The insulator was melted and quenched between the faces by the learned potential PET-MAD, with every mass set to 25 u, under restraints that keep the channel whole, its back bonds free of anions, the anions apart and the film unpolarised. Then r²SCAN relaxed it for up to about eight steps at one k-point, with the channel's inner planes held, and lined up the two sides by the potentials at their atoms. The insulator's edges are medians over 6 cells of the glass alone, which PET-MAD quenched and r²SCAN relaxed. They are from PBE0 with 1/ε∞ of exact exchange, in one snapshot of PET-MAD's zero-point and 300 K vibrations. The channel's edges are HSE06's at r²SCAN's lattice, with the valence edge raised as spin–orbit coupling raises r²SCAN's. The code is our DFT code, but for the channel's lattice and spin–orbit shift and the glass's ε∞, which are VASP's.", "check_against_measurements": {"summary": "This method failed its check, against internal photoemission from one group on 12 channels and photoemission from seven groups on silicon. Between channels, a change in the insulator's conduction edge over the channel's valence edge was 0.68 eV off (root mean square), where 0.5 was allowed and predicting no change gives 0.70. A change of insulator was 0.69 eV off for electrons, against 0.64, and 0.87 for holes, against 0.92. Without silica, both were about twice as far off as predicting no change. Against internal photoemission, the conduction edges of insulators other than silica lay 0.5 eV too low on silicon, on average, and 0.5 eV too high on germanium. Barriers for holes were 0.7 eV too high on average, and Al₂O₃'s and HfO₂'s on silicon 0.9 to 2.3 eV too high. Nine of the alloy channels weren't compared, SiGe among them. The channel's gap, which the barrier for electrons subtracts, is unchecked, as are the density, the permittivity and the bonds.", "properties": {}}, "caveats": ["The potential feels no long-range field, and it sets where the ions near the interface end up, and so the interface's dipole. Melting eight pairs again in r²SCAN moved their mean barriers by up to 0.7 eV, and the standard errors leave that out.", "A stack has a gap if r²SCAN gives it over 0.3 eV at its one k-point. The others are averaged in, and the mean is unsound if they are the majority.", "By our own rule, a cell is partly crystallised if its cations' strongest Bragg peak is over half a perfect crystal's. Glassy ones have 0.15 to 0.4 of it, and some lie between.", "The hybrid's gaps of these glasses can miss those of real films by about 2 eV either way. Silica's is 9.9 eV against a measured 8.9 (Afanas'ev and Stesmans, 2000)."], "this_stack": {"electron_barrier_ev": 1.891, "hole_barrier_ev": 2.371, "r2scan_gap_at_one_k_point_ev": 1.762}, "mean_of_all_stacks": {"electron_barrier_ev": 1.903, "hole_barrier_ev": 2.36, "percent_with_a_gap": 100.0}, "partly_crystallised": false, "strongest_bragg_peak_of_the_cations": 0.221, "mean_atom_of_the_channel_faces": {"bonds_to_insulator_anions": 2.062, "bonds_to_insulator_cations": 0.062, "bonds_along_the_face": 0.0, "share_with_under_four_bonds": 0.0}, "largest_force_left_ev_angstrom": 0.279, "quench_ps": 13.8, "structure_from_learned_potential": {"lattice_angstrom": [[11.336, 0.0, 0.0], [0.0, 11.336, 0.0], [0.0, 0.0, 30.843]], "sites_fractional": [["Ga", 0.9667, 0.9943, 0.4645], ["Ga", 0.2677, 0.256, 0.4534], ["Ga", 0.0159, 0.5095, 0.4624], ["Ga", 0.1932, 0.7321, 0.4852], ["Ga", 0.5355, 0.0103, 0.4493], ["Ga", 0.7232, 0.234, 0.4593], ["Ga", 0.4603, 0.4849, 0.4576], ["Ga", 0.7747, 0.7852, 0.4545], ["As", 0.1184, 0.3693, 0.4146], ["As", 0.3809, 0.1189, 0.4111], ["As", 0.1182, 0.8713, 0.424], ["As", 0.3599, 0.6413, 0.4191], ["As", 0.6143, 0.3782, 0.4142], ["As", 0.8674, 0.1272, 0.4142], ["As", 0.635, 0.8727, 0.4044], ["As", 0.8842, 0.6289, 0.4145], ["Ga", 0.9956, 0.2475, 0.3676], ["Ga", 0.2435, 0.991, 0.3699], ["Ga", 0.0063, 0.7551, 0.3684], ["Ga", 0.2506, 0.5036, 0.3699], ["Ga", 0.4999, 0.2519, 0.3656], ["Ga", 0.7563, 0.0061, 0.3641], ["Ga", 0.4921, 0.7412, 0.3674], ["Ga", 0.7492, 0.5009, 0.3684], ["As", 0.125, 0.125, 0.3216], ["As", 0.375, 0.375, 0.3216], ["As", 0.125, 0.625, 0.3216], ["As", 0.375, 0.875, 0.3216], ["As", 0.625, 0.125, 0.3216], ["As", 0.875, 0.375, 0.3216], ["As", 0.625, 0.625, 0.3216], ["As", 0.875, 0.875, 0.3216], ["Ga", 0.0, 0.0, 0.2757], ["Ga", 0.25, 0.25, 0.2757], ["Ga", 0.0, 0.5, 0.2757], ["Ga", 0.25, 0.75, 0.2757], ["Ga", 0.5, 0.0, 0.2757], ["Ga", 0.75, 0.25, 0.2757], ["Ga", 0.5, 0.5, 0.2757], ["Ga", 0.75, 0.75, 0.2757], ["As", 0.125, 0.375, 0.2297], ["As", 0.375, 0.125, 0.2297], ["As", 0.125, 0.875, 0.2297], ["As", 0.375, 0.625, 0.2297], ["As", 0.625, 0.375, 0.2297], ["As", 0.875, 0.125, 0.2297], ["As", 0.625, 0.875, 0.2297], ["As", 0.875, 0.625, 0.2297], ["Ga", 0.0, 0.25, 0.1838], ["Ga", 0.25, 0.0, 0.1838], ["Ga", 0.0, 0.75, 0.1838], ["Ga", 0.25, 0.5, 0.1838], ["Ga", 0.5, 0.25, 0.1838], ["Ga", 0.75, 0.0, 0.1838], ["Ga", 0.5, 0.75, 0.1838], ["Ga", 0.75, 0.5, 0.1838], ["As", 0.125, 0.125, 0.1378], ["As", 0.375, 0.375, 0.1378], ["As", 0.125, 0.625, 0.1378], ["As", 0.375, 0.875, 0.1378], ["As", 0.625, 0.125, 0.1378], ["As", 0.875, 0.375, 0.1378], ["As", 0.625, 0.625, 0.1378], ["As", 0.875, 0.875, 0.1378], ["Ga", 0.0055, 0.996, 0.0921], ["Ga", 0.256, 0.2443, 0.0911], ["Ga", 0.9964, 0.5034, 0.0923], ["Ga", 0.2516, 0.7507, 0.0904], ["Ga", 0.4988, 0.0008, 0.0872], ["Ga", 0.7486, 0.2504, 0.0917], ["Ga", 0.4989, 0.4986, 0.0927], ["Ga", 0.743, 0.7564, 0.0923], ["As", 0.1177, 0.3657, 0.0485], ["As", 0.3817, 0.1342, 0.0375], ["As", 0.1435, 0.8896, 0.0427], ["As", 0.3647, 0.6082, 0.045], ["As", 0.6301, 0.3852, 0.0455], ["As", 0.8625, 0.1056, 0.0484], ["As", 0.6136, 0.8586, 0.0384], ["As", 0.8747, 0.6396, 0.0481], ["Ga", 0.0017, 0.2215, 0.0092], ["Ga", 0.2426, 0.0317, 0.9865], ["Ga", 0.9982, 0.7742, 0.006], ["Ga", 0.2512, 0.4629, 0.9987], ["Ga", 0.4926, 0.2918, 0.9948], ["Ga", 0.7614, 0.9649, 0.9959], ["Ga", 0.5028, 0.6953, 0.9942], ["Ga", 0.7367, 0.5343, 0.0017], ["O", 0.3372, 0.7601, 0.8654], ["O", 0.1947, 0.9736, 0.8131], ["O", 0.8622, 0.6675, 0.8868], ["O", 0.5704, 0.2918, 0.9419], ["Lu", 0.3127, 0.6047, 0.6246], ["Lu", 0.1226, 0.2827, 0.9241], ["Lu", 0.9251, 0.275, 0.8352], ["Lu", 0.6724, 0.9728, 0.5384], ["O", 0.7342, 0.05, 0.9468], ["O", 0.9743, 0.8665, 0.6591], ["O", 0.0908, 0.9725, 0.5964], ["Lu", 0.8015, 0.0571, 0.7525], ["Lu", 0.7239, 0.188, 0.6241], ["O", 0.5257, 0.5311, 0.5113], ["O", 0.7219, 0.519, 0.702], ["O", 0.1432, 0.5728, 0.4959], ["Lu", 0.3633, 0.3079, 0.7547], ["Lu", 0.2595, 0.6335, 0.9116], ["O", 0.6793, 0.7061, 0.4916], ["O", 0.0502, 0.6926, 0.9569], ["O", 0.941, 0.1217, 0.7917], ["O", 0.9774, 0.0673, 0.7097], ["O", 0.9153, 0.5203, 0.5099], ["O", 0.1873, 0.9085, 0.7115], ["O", 0.6874, 0.0431, 0.8075], ["Lu", 0.6816, 0.6693, 0.6023], ["O", 0.5675, 0.5886, 0.8388], ["O", 0.1598, 0.4778, 0.9475], ["O", 0.8074, 0.8756, 0.7315], ["O", 0.626, 0.6139, 0.9665], ["Lu", 0.0498, 0.229, 0.7418], ["O", 0.5867, 0.8102, 0.5691], ["O", 0.0373, 0.3959, 0.704], ["O", 0.6246, 0.8238, 0.8954], ["O", 0.103, 0.6342, 0.8661], ["O", 0.7216, 0.5147, 0.5652], ["Lu", 0.4402, 0.8653, 0.906], ["O", 0.6237, 0.1185, 0.4846], ["O", 0.1079, 0.8859, 0.8834], ["Lu", 0.2217, 0.8426, 0.5773], ["O", 0.5083, 0.184, 0.7471], ["O", 0.2639, 0.7054, 0.7697], ["Lu", 0.657, 0.4334, 0.813], ["O", 0.8727, 0.9487, 0.879], ["O", 0.2719, 0.6169, 0.6871], ["O", 0.0584, 0.1395, 0.8804], ["O", 0.4306, 0.9294, 0.7436], ["Lu", 0.4711, 0.9343, 0.615], ["O", 0.6984, 0.2791, 0.5664], ["O", 0.3521, 0.3798, 0.4784], ["O", 0.2826, 0.2491, 0.8933], ["O", 0.5633, 0.0705, 0.5782], ["O", 0.8769, 0.735, 0.5791], ["Lu", 0.0626, 0.3578, 0.6311], ["O", 0.2772, 0.4661, 0.7788], ["O", 0.828, 0.4759, 0.9582], ["O", 0.8199, 0.35, 0.7824], ["Lu", 0.3517, 0.7798, 0.7104], ["O", 0.317, 0.0121, 0.568], ["O", 0.5139, 0.4392, 0.7625], ["O", 0.576, 0.3147, 0.6433], ["O", 0.0013, 0.8196, 0.7995], ["O", 0.081, 0.7974, 0.5265], ["Lu", 0.6713, 0.636, 0.8941], ["O", 0.7722, 0.7211, 0.6589], ["Lu", 0.9654, 0.8104, 0.9122], ["O", 0.5066, 0.6679, 0.7307], ["Lu", 0.1573, 0.5535, 0.7342], ["Lu", 0.4259, 0.5917, 0.7914], ["Lu", 0.9258, 0.6584, 0.8203], ["O", 0.723, 0.0878, 0.6883], ["Lu", 0.1111, 0.0297, 0.6639], ["O", 0.3455, 0.7994, 0.63], ["O", 0.544, 0.3065, 0.8442], ["O", 0.3232, 0.4992, 0.8713], ["Lu", 0.5645, 0.4002, 0.5811], ["Lu", 0.4999, 0.74, 0.5127], ["O", 0.3157, 0.7432, 0.5259], ["Lu", 0.5258, 0.1417, 0.8142], ["Lu", 0.2827, 0.0317, 0.758], ["O", 0.2176, 0.1763, 0.7217], ["O", 0.4769, 0.0272, 0.8685], ["O", 0.3709, 0.3831, 0.9704], ["O", 0.9344, 0.2629, 0.9553], ["Lu", 0.1575, 0.4536, 0.8331], ["O", 0.2508, 0.1943, 0.5093], ["O", 0.1367, 0.6854, 0.6052], ["O", 0.0051, 0.0542, 0.5174], ["Lu", 0.689, 0.9972, 0.8779], ["Lu", 0.4299, 0.3569, 0.897], ["O", 0.7953, 0.3426, 0.4919], ["O", 0.4998, 0.9332, 0.5006], ["Lu", 0.542, 0.4618, 0.6905], ["Lu", 0.0188, 0.6251, 0.5533], ["Lu", 0.8683, 0.3661, 0.5599], ["O", 0.9985, 0.6578, 0.7124], ["O", 0.7462, 0.4496, 0.8749], ["Lu", 0.8786, 0.4832, 0.7385], ["O", 0.3697, 0.3714, 0.69], ["Lu", 0.2774, 0.0761, 0.8687], ["Lu", 0.4286, 0.1233, 0.5338], ["O", 0.1109, 0.1302, 0.9733], ["O", 0.3384, 0.1599, 0.8071], ["Lu", 0.9441, 0.9076, 0.5603], ["O", 0.3089, 0.9895, 0.935], ["O", 0.417, 0.0757, 0.6576], ["O", 0.5175, 0.5618, 0.6229], ["O", 0.8369, 0.9036, 0.4912], ["Lu", 0.9774, 0.5351, 0.9241], ["O", 0.7854, 0.6167, 0.7789], ["O", 0.7945, 0.9965, 0.5929], ["O", 0.9059, 0.892, 0.973], ["O", 0.1716, 0.1918, 0.6281], ["Lu", 0.7219, 0.5219, 0.497], ["Lu", 0.3579, 0.2481, 0.6403], ["Lu", 0.7498, 0.3222, 0.9247], ["O", 0.0731, 0.3178, 0.5552], ["Lu", 0.6935, 0.7003, 0.7247], ["Lu", 0.0045, 0.8452, 0.7282], ["O", 0.4012, 0.7191, 0.9488], ["Lu", 0.5396, 0.0407, 0.7058], ["O", 0.4042, 0.2875, 0.5697], ["O", 0.8093, 0.1857, 0.8821], ["Lu", 0.9618, 0.6795, 0.6445], ["Lu", 0.0135, 0.9955, 0.8354], ["Lu", 0.9197, 0.0862, 0.9283], ["O", 0.0208, 0.3934, 0.8806], ["Lu", 0.1336, 0.1311, 0.5594], ["Lu", 0.188, 0.7865, 0.8275], ["O", 0.9634, 0.5079, 0.606], ["O", 0.2409, 0.4389, 0.6055], ["O", 0.5928, 0.887, 0.6646], ["O", 0.0943, 0.2995, 0.8016], ["O", 0.028, 0.534, 0.7882], ["Lu", 0.2483, 0.3818, 0.5404], ["O", 0.896, 0.264, 0.6197], ["Lu", 0.7848, 0.9165, 0.6601]]}, "structure_after_r2scan": {"lattice_angstrom": [[11.336, 0.0, 0.0], [0.0, 11.336, 0.0], [0.0, 0.0, 30.843]], "sites_fractional": [["Ga", 0.9629, 0.9957, 0.4648], ["Ga", 0.2718, 0.2564, 0.4564], ["Ga", 0.0134, 0.5108, 0.4609], ["Ga", 0.192, 0.7376, 0.4752], ["Ga", 0.5372, 0.0071, 0.454], ["Ga", 0.7197, 0.2374, 0.4606], ["Ga", 0.4565, 0.4943, 0.4617], ["Ga", 0.7699, 0.784, 0.4567], ["As", 0.1193, 0.3653, 0.4157], ["As", 0.3821, 0.1166, 0.4136], ["As", 0.1102, 0.8778, 0.4205], ["As", 0.3567, 0.6393, 0.4167], ["As", 0.6085, 0.3809, 0.4159], ["As", 0.8626, 0.129, 0.4149], ["As", 0.6329, 0.8736, 0.4062], ["As", 0.88, 0.6305, 0.4143], ["Ga", 0.9949, 0.2461, 0.3683], ["Ga", 0.2446, 0.9935, 0.3699], ["Ga", 0.0029, 0.7544, 0.3676], ["Ga", 0.2499, 0.4999, 0.3701], ["Ga", 0.4982, 0.2502, 0.3669], ["Ga", 0.7544, 0.0046, 0.3649], ["Ga", 0.4924, 0.7415, 0.3679], ["Ga", 0.7465, 0.4991, 0.3695], ["As", 0.125, 0.125, 0.3216], ["As", 0.375, 0.375, 0.3216], ["As", 0.125, 0.625, 0.3216], ["As", 0.375, 0.875, 0.3216], ["As", 0.625, 0.125, 0.3216], ["As", 0.875, 0.375, 0.3216], ["As", 0.625, 0.625, 0.3216], ["As", 0.875, 0.875, 0.3216], ["Ga", 0.0, 0.0, 0.2757], ["Ga", 0.25, 0.25, 0.2757], ["Ga", 0.0, 0.5, 0.2757], ["Ga", 0.25, 0.75, 0.2757], ["Ga", 0.5, 0.0, 0.2757], ["Ga", 0.75, 0.25, 0.2757], ["Ga", 0.5, 0.5, 0.2757], ["Ga", 0.75, 0.75, 0.2757], ["As", 0.125, 0.375, 0.2297], ["As", 0.375, 0.125, 0.2297], ["As", 0.125, 0.875, 0.2297], ["As", 0.375, 0.625, 0.2297], ["As", 0.625, 0.375, 0.2297], ["As", 0.875, 0.125, 0.2297], ["As", 0.625, 0.875, 0.2297], ["As", 0.875, 0.625, 0.2297], ["Ga", 0.0, 0.25, 0.1838], ["Ga", 0.25, 0.0, 0.1838], ["Ga", 0.0, 0.75, 0.1838], ["Ga", 0.25, 0.5, 0.1838], ["Ga", 0.5, 0.25, 0.1838], ["Ga", 0.75, 0.0, 0.1838], ["Ga", 0.5, 0.75, 0.1838], ["Ga", 0.75, 0.5, 0.1838], ["As", 0.125, 0.125, 0.1378], ["As", 0.375, 0.375, 0.1378], ["As", 0.125, 0.625, 0.1378], ["As", 0.375, 0.875, 0.1378], ["As", 0.625, 0.125, 0.1378], ["As", 0.875, 0.375, 0.1378], ["As", 0.625, 0.625, 0.1378], ["As", 0.875, 0.875, 0.1378], ["Ga", 0.008, 0.995, 0.0915], ["Ga", 0.2582, 0.2428, 0.091], ["Ga", 0.9984, 0.5017, 0.0929], ["Ga", 0.2521, 0.7507, 0.0906], ["Ga", 0.501, 0.0012, 0.0874], ["Ga", 0.7518, 0.2477, 0.0918], ["Ga", 0.5013, 0.4973, 0.0929], ["Ga", 0.7436, 0.7549, 0.092], ["As", 0.1241, 0.3698, 0.0492], ["As", 0.3872, 0.1351, 0.0379], ["As", 0.1458, 0.8869, 0.0421], ["As", 0.3677, 0.6103, 0.0466], ["As", 0.6343, 0.3827, 0.0463], ["As", 0.8704, 0.11, 0.0476], ["As", 0.6197, 0.8656, 0.0389], ["As", 0.874, 0.6324, 0.049], ["Ga", 0.0101, 0.2294, 0.0086], ["Ga", 0.252, 0.03, 0.9866], ["Ga", 0.9981, 0.7652, 0.0084], ["Ga", 0.2608, 0.4658, 0.9999], ["Ga", 0.5009, 0.2931, 0.9941], ["Ga", 0.7737, 0.968, 0.9957], ["Ga", 0.5038, 0.7064, 0.9979], ["Ga", 0.7372, 0.529, 0.0013], ["O", 0.367, 0.7476, 0.8644], ["O", 0.2192, 0.9754, 0.8168], ["O", 0.8781, 0.6621, 0.8875], ["O", 0.5863, 0.3013, 0.9429], ["Lu", 0.3432, 0.6021, 0.6265], ["Lu", 0.1587, 0.2835, 0.9257], ["Lu", 0.9483, 0.2767, 0.8363], ["Lu", 0.6872, 0.9742, 0.5409], ["O", 0.7532, 0.0565, 0.9471], ["O", 0.9869, 0.8708, 0.6608], ["O", 0.1038, 0.9673, 0.5941], ["Lu", 0.825, 0.0602, 0.7532], ["Lu", 0.7487, 0.1783, 0.6244], ["O", 0.5222, 0.5308, 0.5166], ["O", 0.7435, 0.5193, 0.7071], ["O", 0.1407, 0.5837, 0.4898], ["Lu", 0.3868, 0.3136, 0.7566], ["Lu", 0.2752, 0.6273, 0.9123], ["O", 0.6707, 0.7043, 0.4926], ["O", 0.0429, 0.6732, 0.9615], ["O", 0.9678, 0.1155, 0.7934], ["O", 0.9968, 0.0767, 0.7099], ["O", 0.9185, 0.5225, 0.5104], ["O", 0.2029, 0.9159, 0.7137], ["O", 0.7124, 0.038, 0.8086], ["Lu", 0.7066, 0.6636, 0.6051], ["O", 0.5918, 0.5469, 0.8566], ["O", 0.1759, 0.4796, 0.948], ["O", 0.8294, 0.8747, 0.7341], ["O", 0.628, 0.6248, 0.9725], ["Lu", 0.0691, 0.2368, 0.7412], ["O", 0.626, 0.8152, 0.5747], ["O", 0.0638, 0.4031, 0.7029], ["O", 0.6423, 0.8211, 0.8997], ["O", 0.1191, 0.6315, 0.8678], ["O", 0.7315, 0.508, 0.5667], ["Lu", 0.4566, 0.8644, 0.906], ["O", 0.6234, 0.1213, 0.4873], ["O", 0.1315, 0.8735, 0.8875], ["Lu", 0.2361, 0.8369, 0.5682], ["O", 0.5437, 0.2024, 0.7464], ["O", 0.291, 0.7055, 0.7745], ["Lu", 0.6954, 0.4275, 0.8126], ["O", 0.8963, 0.9414, 0.8823], ["O", 0.3121, 0.6523, 0.6884], ["O", 0.0922, 0.133, 0.884], ["O", 0.451, 0.958, 0.7522], ["Lu", 0.4839, 0.9258, 0.6161], ["O", 0.713, 0.2706, 0.5673], ["O", 0.349, 0.3856, 0.4804], ["O", 0.3179, 0.256, 0.8939], ["O", 0.5774, 0.0645, 0.5842], ["O", 0.893, 0.7314, 0.581], ["Lu", 0.0739, 0.3628, 0.6313], ["O", 0.303, 0.4721, 0.7791], ["O", 0.8054, 0.4879, 0.9492], ["O", 0.8555, 0.3397, 0.7763], ["Lu", 0.4002, 0.786, 0.7267], ["O", 0.3318, 0.0061, 0.5724], ["O", 0.5395, 0.4453, 0.7691], ["O", 0.6093, 0.3026, 0.6474], ["O", 0.0257, 0.8185, 0.8012], ["O", 0.0847, 0.7977, 0.524], ["Lu", 0.6924, 0.6389, 0.904], ["O", 0.791, 0.7172, 0.6624], ["Lu", 0.9851, 0.8009, 0.9148], ["O", 0.5414, 0.6916, 0.7536], ["Lu", 0.1929, 0.5642, 0.7326], ["Lu", 0.4481, 0.5867, 0.8054], ["Lu", 0.9512, 0.6566, 0.8222], ["O", 0.7387, 0.0798, 0.689], ["Lu", 0.1196, 0.0227, 0.6625], ["O", 0.4002, 0.7609, 0.592], ["O", 0.592, 0.2913, 0.8473], ["O", 0.3452, 0.5017, 0.8687], ["Lu", 0.5812, 0.3896, 0.5862], ["Lu", 0.5004, 0.742, 0.5256], ["O", 0.319, 0.7647, 0.5097], ["Lu", 0.5502, 0.1341, 0.8119], ["Lu", 0.2898, 0.0417, 0.7586], ["O", 0.2454, 0.1948, 0.7215], ["O", 0.4979, 0.024, 0.8683], ["O", 0.3785, 0.3826, 0.9722], ["O", 0.9476, 0.2755, 0.9544], ["Lu", 0.1781, 0.4538, 0.8316], ["O", 0.2673, 0.1907, 0.5127], ["O", 0.1579, 0.6888, 0.6046], ["O", 0.0085, 0.056, 0.517], ["Lu", 0.7148, 0.9949, 0.8786], ["Lu", 0.4669, 0.366, 0.8925], ["O", 0.7979, 0.3446, 0.4921], ["O", 0.5135, 0.9328, 0.5073], ["Lu", 0.5767, 0.4388, 0.6929], ["Lu", 0.0348, 0.624, 0.5515], ["Lu", 0.8792, 0.367, 0.5589], ["O", 0.0274, 0.6613, 0.7121], ["O", 0.824, 0.4136, 0.866], ["Lu", 0.9091, 0.4851, 0.7379], ["O", 0.3929, 0.3809, 0.6913], ["Lu", 0.3048, 0.0848, 0.8691], ["Lu", 0.4429, 0.1186, 0.5389], ["O", 0.1212, 0.1338, 0.9753], ["O", 0.3625, 0.1689, 0.8068], ["Lu", 0.9544, 0.9041, 0.5604], ["O", 0.3275, 0.9947, 0.9359], ["O", 0.418, 0.0699, 0.6599], ["O", 0.5435, 0.548, 0.63], ["O", 0.8384, 0.9022, 0.4926], ["Lu", 0.9824, 0.5183, 0.9221], ["O", 0.8068, 0.6064, 0.7839], ["O", 0.8116, 0.9961, 0.596], ["O", 0.9141, 0.8865, 0.9752], ["O", 0.1757, 0.1899, 0.6286], ["Lu", 0.7201, 0.5226, 0.4989], ["Lu", 0.3538, 0.2437, 0.6469], ["Lu", 0.7658, 0.3087, 0.9198], ["O", 0.0877, 0.3214, 0.5552], ["Lu", 0.718, 0.699, 0.7313], ["Lu", 0.0249, 0.8447, 0.7303], ["O", 0.405, 0.7262, 0.9514], ["Lu", 0.5523, 0.0524, 0.7054], ["O", 0.4173, 0.2819, 0.5766], ["O", 0.8392, 0.1701, 0.8814], ["Lu", 0.9864, 0.683, 0.6441], ["Lu", 0.0361, 0.9942, 0.8386], ["Lu", 0.9465, 0.0855, 0.9301], ["O", 0.0602, 0.3852, 0.8812], ["Lu", 0.1386, 0.1306, 0.5594], ["Lu", 0.2108, 0.7883, 0.8304], ["O", 0.9771, 0.5115, 0.6063], ["O", 0.2538, 0.4415, 0.6097], ["O", 0.5883, 0.8773, 0.6725], ["O", 0.1182, 0.299, 0.8014], ["O", 0.0561, 0.539, 0.7865], ["Lu", 0.2676, 0.3736, 0.5453], ["O", 0.9133, 0.2657, 0.6192], ["Lu", 0.7942, 0.9089, 0.6619]]}, "definitions": "The barrier for holes is the channel's valence edge less the insulator's, and that for electrons is the insulator's conduction edge less the channel's. By our own rule, the glass's valence edge passes over one filled level for every 20 anions, which in oxides usually puts it 0.2 to 0.7 eV under the highest, and with nitrogen can put it further. Its conduction edge passes over up to as many empty levels that are spread over fewer than ten atoms.", "run_times": ["r²SCAN and HSE06 on the channel's crystal in our DFT code (8 atoms): 46 s on 16 vCPUs (Intel Xeon).", "melt, quench and vibrations of the glass with PET-MAD, 6 runs (100 atoms): 776 to 1,995 s each on 4 vCPUs (AMD EPYC, Intel Xeon).", "r²SCAN relaxation of the glass in our DFT code, 6 runs (100 atoms): 135 to 831 s each on 16 vCPUs (AMD EPYC).", "levels of the glass in our DFT code, once with HSE06 and twice with dielectric-dependent PBE0, 6 runs (100 atoms): 531 to 915 s each on 16 vCPUs (AMD EPYC, Intel Xeon).", "melt and quench of the insulator on the channel with PET-MAD, 10 runs (225 atoms): 947 to 2,657 s each on 16 vCPUs (AMD EPYC).", "r²SCAN relaxation of the stack in our DFT code, 10 runs (225 atoms): 284 to 628 s each on 16 vCPUs (AMD EPYC, Intel Xeon)."]}